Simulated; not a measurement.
{"series": "The ions of V(OH)ₙ, in the gas", "what_changes": "the number of OH ligands, n", "about": "These values are gathered from the members' own records, and the series may have further members that aren't given here. A pair of members is compared in the methods that have both. The methods disagree on it if two put it in opposite orders, each by more than any stated margin, and it's otherwise too close to tell if one is within that margin. Signs are counted likewise. A percentage is null where the mean size is within the margin. Agreement between methods doesn't show that they're right.", "quantities": [{"quantity": "the vertical ionisation energy, in eV", "methods_and_checks": ["Single points in PySCF, in a triple-zeta basis with diffuse functions (quadruple zeta for CCSD(T)), on ωB97X-D3(BJ) structures, with a shared spin–orbit shift and, unless the value is vertical, zero-point energy. A member may never have been made. The check that follows covers only the members that are marked as within it. On 24 measured vertical ionisation energies of transition metals' compounds (d⁰ and d¹⁰ halides and oxides, metallocenes and two carbonyls), ωB97M-V is off by a mean of 0.22 eV (2.3%), which passes the limit of 5% that was set beforehand, as do its trends."], "members": [{"member": "V(OH)", "ωB97M-V": 6.86, "PBE0-D3(BJ)": 7.02, "r²SCAN-D4": 7.1, "B2GP-PLYP-D3(BJ)": 6.85, "CCSD(T)": 6.93}, {"member": "V(OH)2", "ωB97M-V": 7.76, "PBE0-D3(BJ)": 7.81, "r²SCAN-D4": 7.84, "B2GP-PLYP-D3(BJ)": 7.77, "CCSD(T)": 7.84}, {"member": "V(OH)3", "note": "CCSD(T) is unsure, since its triples move it by 0.81 eV for this value.", "ωB97M-V": 8.59, "PBE0-D3(BJ)": 8.46, "r²SCAN-D4": 8.0, "B2GP-PLYP-D3(BJ)": 8.18, "CCSD(T)": 8.32}, {"member": "V(OH)4", "note": "ωB97M-V is 0.48 eV from CCSD(T) for this value, so the main value is unsure. CCSD(T) is unsure, since its triples move it by 1.10 eV for this value.", "ωB97M-V": 8.87, "PBE0-D3(BJ)": 8.68, "r²SCAN-D4": 8.05, "B2GP-PLYP-D3(BJ)": 8.05, "CCSD(T)": 8.38}], "agreement": {"margin": 0.05, "all methods": {"on_each_member's_sign": {"agree": 4, "disagree": 0}, "on_each_pair's_order": {"agree": 5, "disagree": 1}}, "PBE0-D3(BJ) against ωB97M-V": {"on_each_member's_sign": {"agree": 4, "disagree": 0}, "on_each_pair's_order": {"agree": 6, "disagree": 0}, "mean_difference": -0.0275, "mean_absolute_difference_as_percent_of_the_mean_size": 1.7, "mean_absolute_difference_in_changes_between_members_as_percent_of_their_mean_size": 17.9}, "r²SCAN-D4 against ωB97M-V": {"on_each_member's_sign": {"agree": 4, "disagree": 0}, "on_each_pair's_order": {"agree": 5, "disagree": 0, "too_close_to_tell": 1}, "mean_difference": -0.272, "mean_absolute_difference_as_percent_of_the_mean_size": 5.4, "mean_absolute_difference_in_changes_between_members_as_percent_of_their_mean_size": 56.1}, "B2GP-PLYP-D3(BJ) against ωB97M-V": {"on_each_member's_sign": {"agree": 4, "disagree": 0}, "on_each_pair's_order": {"agree": 5, "disagree": 1}, "mean_difference": -0.307, "mean_absolute_difference_as_percent_of_the_mean_size": 3.9, "mean_absolute_difference_in_changes_between_members_as_percent_of_their_mean_size": 42.1}, "CCSD(T) against ωB97M-V": {"on_each_member's_sign": {"agree": 4, "disagree": 0}, "on_each_pair's_order": {"agree": 6, "disagree": 0}, "mean_difference": -0.152, "mean_absolute_difference_as_percent_of_the_mean_size": 2.8, "mean_absolute_difference_in_changes_between_members_as_percent_of_their_mean_size": 29.9}}}, {"quantity": "the adiabatic ionisation energy, in eV", "methods_and_checks": ["Single points in PySCF, in a triple-zeta basis with diffuse functions (quadruple zeta for CCSD(T)), on ωB97X-D3(BJ) structures, with a shared spin–orbit shift and, unless the value is vertical, zero-point energy. A member may never have been made. Each ion has the lowest form that any start reached. Other isomers weren't searched for, and may lie lower. The check that follows covers only the members that are marked as within it. On 23 measured adiabatic ionisation energies of transition metals' compounds (small oxides, carbonyls, Cp compounds and three monofluorides), ωB97M-V is off by a mean of 0.22 eV (2.9%), which passes the limit of 5% that was set beforehand, as do its trends."], "members": [{"member": "V(OH)", "ωB97M-V": 6.73, "PBE0-D3(BJ)": 6.88, "r²SCAN-D4": 6.95, "B2GP-PLYP-D3(BJ)": 6.73, "CCSD(T)": 6.78}, {"member": "V(OH)2", "ωB97M-V": 7.57, "PBE0-D3(BJ)": 7.6, "r²SCAN-D4": 7.68, "B2GP-PLYP-D3(BJ)": 7.59, "CCSD(T)": 7.66}, {"member": "V(OH)3", "note": "CCSD(T) is unsure, since its triples move it by 0.67 eV for this value.", "ωB97M-V": 7.73, "PBE0-D3(BJ)": 7.61, "r²SCAN-D4": 7.25, "B2GP-PLYP-D3(BJ)": 7.39, "CCSD(T)": 7.48}, {"member": "V(OH)4", "note": "CCSD(T) is unsure, since its triples move it by 0.87 eV for this value.", "ωB97M-V": 8.11, "PBE0-D3(BJ)": 7.95, "r²SCAN-D4": 7.46, "B2GP-PLYP-D3(BJ)": 7.51, "CCSD(T)": 7.77}], "agreement": {"margin": 0.05, "all methods": {"on_each_member's_sign": {"agree": 4, "disagree": 0}, "on_each_pair's_order": {"agree": 4, "disagree": 2}}, "PBE0-D3(BJ) against ωB97M-V": {"on_each_member's_sign": {"agree": 4, "disagree": 0}, "on_each_pair's_order": {"agree": 5, "disagree": 0, "too_close_to_tell": 1}, "mean_difference": -0.025, "mean_absolute_difference_as_percent_of_the_mean_size": 1.5, "mean_absolute_difference_in_changes_between_members_as_percent_of_their_mean_size": 25.1}, "r²SCAN-D4 against ωB97M-V": {"on_each_member's_sign": {"agree": 4, "disagree": 0}, "on_each_pair's_order": {"agree": 4, "disagree": 2}, "mean_difference": -0.2, "mean_absolute_difference_as_percent_of_the_mean_size": 4.8, "mean_absolute_difference_in_changes_between_members_as_percent_of_their_mean_size": 74.4}, "B2GP-PLYP-D3(BJ) against ωB97M-V": {"on_each_member's_sign": {"agree": 4, "disagree": 0}, "on_each_pair's_order": {"agree": 4, "disagree": 2}, "mean_difference": -0.23, "mean_absolute_difference_as_percent_of_the_mean_size": 3.2, "mean_absolute_difference_in_changes_between_members_as_percent_of_their_mean_size": 51.2}, "CCSD(T) against ωB97M-V": {"on_each_member's_sign": {"agree": 4, "disagree": 0}, "on_each_pair's_order": {"agree": 5, "disagree": 1}, "mean_difference": -0.113, "mean_absolute_difference_as_percent_of_the_mean_size": 2.4, "mean_absolute_difference_in_changes_between_members_as_percent_of_their_mean_size": 37.0}}}, {"quantity": "the adiabatic electron affinity, in eV", "methods_and_checks": ["Single points in PySCF, in a triple-zeta basis with diffuse functions (quadruple zeta for CCSD(T)), on ωB97X-D3(BJ) structures, with a shared spin–orbit shift and, unless the value is vertical, zero-point energy. A member may never have been made. Each ion has the lowest form that any start reached. Other isomers weren't searched for, and may lie lower. The check that follows covers only the members that are marked as within it. On 36 measured adiabatic electron affinities of transition metals' compounds (mostly oxides and carbonyls, with only two halides), ωB97M-V is off by a mean of 0.20 eV (9.8%), which passes the limit of 12% that was set beforehand, as do its trends."], "members": [{"member": "V(OH)", "ωB97M-V": 0.76, "PBE0-D3(BJ)": 0.57, "r²SCAN-D4": 0.51, "B2GP-PLYP-D3(BJ)": 0.71, "CCSD(T)": 0.86}, {"member": "V(OH)2", "note": "The methods disagree on the spin of V(OH)2⁻: the quintet is lower in r²SCAN-D4, by up to 0.06 eV. The relaxed V(OH)2⁻ is taken as the triplet in every method. In ωB97M-V, V(OH)2⁻ is a mixture of spins (⟨S²⟩ is 2.24, against 2.00 for a pure triplet), and no energy is corrected for that.", "ωB97M-V": 0.29, "PBE0-D3(BJ)": 0.11, "r²SCAN-D4": 0.09, "B2GP-PLYP-D3(BJ)": 0.07, "CCSD(T)": 0.22}, {"member": "V(OH)3", "ωB97M-V": 0.86, "PBE0-D3(BJ)": 0.87, "r²SCAN-D4": 0.76, "B2GP-PLYP-D3(BJ)": 0.88, "CCSD(T)": 0.87}, {"member": "V(OH)4", "note": "CCSD(T) is unsure, since its triples move it by 0.60 eV for this value.", "ωB97M-V": 1.52, "PBE0-D3(BJ)": 1.25, "r²SCAN-D4": 0.89, "B2GP-PLYP-D3(BJ)": 1.3, "CCSD(T)": 1.34}], "agreement": {"margin": 0.05, "all methods": {"on_each_member's_sign": {"agree": 4, "disagree": 0}, "on_each_pair's_order": {"agree": 5, "disagree": 0, "too_close_to_tell": 1}}, "PBE0-D3(BJ) against ωB97M-V": {"on_each_member's_sign": {"agree": 4, "disagree": 0}, "on_each_pair's_order": {"agree": 6, "disagree": 0}, "mean_difference": -0.158, "mean_absolute_difference_as_percent_of_the_mean_size": 19.0, "mean_absolute_difference_in_changes_between_members_as_percent_of_their_mean_size": 22.4}, "r²SCAN-D4 against ωB97M-V": {"on_each_member's_sign": {"agree": 4, "disagree": 0}, "on_each_pair's_order": {"agree": 6, "disagree": 0}, "mean_difference": -0.295, "mean_absolute_difference_as_percent_of_the_mean_size": 34.4, "mean_absolute_difference_in_changes_between_members_as_percent_of_their_mean_size": 43.3}, "B2GP-PLYP-D3(BJ) against ωB97M-V": {"on_each_member's_sign": {"agree": 4, "disagree": 0}, "on_each_pair's_order": {"agree": 6, "disagree": 0}, "mean_difference": -0.117, "mean_absolute_difference_as_percent_of_the_mean_size": 14.9, "mean_absolute_difference_in_changes_between_members_as_percent_of_their_mean_size": 23.5}, "CCSD(T) against ωB97M-V": {"on_each_member's_sign": {"agree": 4, "disagree": 0}, "on_each_pair's_order": {"agree": 5, "disagree": 0, "too_close_to_tell": 1}, "mean_difference": -0.035, "mean_absolute_difference_as_percent_of_the_mean_size": 10.5, "mean_absolute_difference_in_changes_between_members_as_percent_of_their_mean_size": 24.3}}}, {"quantity": "the peak of the total cross section for ionisation by electrons, in Å²", "methods_and_checks": ["The binary-encounter-Bethe (BEB) model, on PySCF's Hartree–Fock orbitals with its threshold moved to DFT's ionisation energy, or on G₀W₀'s levels from ωB97X-D3(BJ). Both have core potentials beyond Ne. On 1 measured peak cross section of a transition metal's compound, BEB on Hartree–Fock's levels is off by 0.30 Å² (2.0%), but that is too few to judge."], "members": [{"member": "V(OH)", "BEB on Hartree–Fock's levels": 5.91, "BEB on G₀W₀'s levels": 7.22}, {"member": "V(OH)2", "BEB on Hartree–Fock's levels": 7.21, "BEB on G₀W₀'s levels": 8.63}, {"member": "V(OH)3", "BEB on Hartree–Fock's levels": 8.59, "BEB on G₀W₀'s levels": 10.3}, {"member": "V(OH)4", "BEB on Hartree–Fock's levels": 9.88, "BEB on G₀W₀'s levels": 12.0}], "agreement": {"BEB on G₀W₀'s levels against BEB on Hartree–Fock's levels": {"on_each_member's_sign": {"agree": 4, "disagree": 0}, "on_each_pair's_order": {"agree": 6, "disagree": 0}, "mean_difference": 1.64, "mean_absolute_difference_as_percent_of_the_mean_size": 20.8, "mean_absolute_difference_in_changes_between_members_as_percent_of_their_mean_size": 20.5}}}, {"quantity": "the mean static electronic polarisability, in Å³", "methods_and_checks": ["ωB97M-V without its VV10 term, in PySCF, with all electrons in x2c-TZVPPall and diffuse functions. The polarisability is the electronic part alone, from the dipole in small static fields. The check that follows covers only the members that are marked as within it. On 16 measured polarisabilities (of hydrides, halides, three metallocenes and OsO4), ωB97M-V is off by a mean of 0.31 Å³ (3.6%), which passes the limit of 6% that was set beforehand, as do its trends."], "members": [{"member": "V(OH)", "ωB97M-V": 12.0}, {"member": "V(OH)2", "ωB97M-V": 6.67}, {"member": "V(OH)3", "ωB97M-V": 7.06}, {"member": "V(OH)4", "ωB97M-V": 8.02}]}]}